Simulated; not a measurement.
{"formula": "C24H28Co2", "space_group": "P-1", "property": "relaxed structure and formation energy", "method": {"name": "r²SCAN+rVV10", "program": "dft", "known_error": "On molecular and organic crystals with hydrogen in our tests, none with a Hubbard U, it put 14 formation energies 0.1 eV per atom below their measured enthalpies, and made volumes 5% too small, on average. Its competing phases and elements may have used any of our builds. Put on one zero, their energies agreed within 0.13 meV per atom in nine of ten, but about one magnetic run in fifty ended in another state."}, "notes": ["The hull is built from a list of measured and predicted phases of these elements, in the same method. Most of those were relaxed by a learned potential and then loosely by DFT, which in a few left the potential's cell as it was.", "In our tests the cohesive energies of 22 transition metals missed by 0.4 eV per atom on average, and a compound carries its elements' errors in proportion.", "The formation energy leaves out zero-point energy, which matters with so much hydrogen.", "The cohesive energy is relative to free atoms, and not to free molecules.", "An organic compound can lie far above the hull and still keep, since its bonds change only over high barriers.", "The groups are judged by their atoms' distances, and leave out bonds to metals.", "A label such as C1 counts that element's sites, in the structure's order.", "Our list of phases has no other structure of this formula, so none was compared.", "Without a U, the gap in r²SCAN+rVV10 of a compound with moments on an open d shell can be several times too narrow.", "r²SCAN+rVV10 can choose the wrong magnetic order, or give one to a crystal that really has none."], "caution": "Some of these results are doubtful; see the notes after them.", "values": {"formation_energy_eV_per_atom": -0.011, "energy_above_hull_meV_per_atom": 156, "cohesive_energy_eV_per_atom": 4.83, "band_gap_eV": 1.22, "gap_is_direct": false, "least_direct_gap_eV": 1.26, "density_g_per_cm3": 1.55, "volume_Å3_per_atom": 8.61, "magnetic_order": "antiferromagnetic", "kind_of_order_is_decided_in_this_method": true, "net_moment_μB_per_formula_unit": 0.0, "covalent_groups_of_non_metals_per_formula_unit": {"C14H18": 1, "C5H5": 2}, "dimensions_of_bonding": 0, "is_polar": false, "nearest_neighbours_Å": {"C–H": 1.08, "C–C": 1.42, "Co–C": 1.99}, "neighbours": {"Co": "10 C at 1.99 to 2.24 Å", "C1, C4 and C5": "3 C at 1.44 to 1.49 Å and 1 Co at 1.99 to 2.04 Å", "C2": "3 C (1 at 1.42 and 2 at 1.44 Å) and 2 Co at 2.23 and 2.24 Å", "C3, C8 and C9": "3 H at 1.09 to 1.10 Å and 1 C at 1.49 Å", "C6, C7, C10, C11 and C12": "1 H at 1.08 Å, 2 C at 1.42 to 1.44 Å (C–C–C 107 to 109°) and 1 Co at 2.05 to 2.13 Å", "H1, H2, H3, H4, H5, H6, H7, H8, H9, H10, H11, H12, H13 and H14": "1 C at 1.08 to 1.10 Å"}, "lowest_mixture_of_other_formulas": [{"formula": "CH4", "space_group": "I-43m", "share_of_atoms": 0.648, "formation_energy_eV_per_atom": -0.258, "structure_is_from": "the Materials Project"}, {"formula": "C", "share_of_atoms": 0.315}, {"formula": "Co", "share_of_atoms": 0.037}], "energy_above_that_mixture_meV_per_atom": 156}, "structure": {"cell": {"a": 7.834, "b": 8.002, "c": 9.041, "alpha": 68.48, "beta": 83.83, "gamma": 62.23}, "sites": [["Co", "2i", 0.1112, 0.106, 0.2807], ["C", "2i", 0.0049, 0.903, 0.3481], ["C", "2i", 0.0507, 0.8995, 0.4999], ["C", "2i", 0.0691, 0.7217, 0.304], ["C", "2i", 0.1399, 0.8937, 0.7392], ["C", "2i", 0.1621, 0.7677, 0.6509], ["C", "2i", 0.1944, 0.3248, 0.1461], ["C", "2i", 0.2472, 0.1849, 0.0678], ["C", "2i", 0.2521, 0.8273, 0.891], ["C", "2i", 0.3041, 0.5495, 0.6941], ["C", "2i", 0.2916, 0.2166, 0.3035], ["C", "2i", 0.3672, 0.989, 0.1791], ["C", "2i", 0.4005, 0.0091, 0.3232], ["H", "2i", 0.0151, 0.36, 0.6399], ["H", "2i", 0.0523, 0.7628, 0.1755], ["H", "2i", 0.1, 0.4856, 0.0957], ["H", "2i", 0.1694, 0.9206, 0.9614], ["H", "2i", 0.2009, 0.2186, 0.9476], ["H", "2i", 0.2212, 0.6159, 0.3428], ["H", "2i", 0.2494, 0.4681, 0.655], ["H", "2i", 0.2899, 0.67, 0.9646], ["H", "2i", 0.2786, 0.2825, 0.3916], ["H", "2i", 0.3389, 0.4745, 0.8228], ["H", "2i", 0.3869, 0.839, 0.8675], ["H", "2i", 0.4397, 0.5322, 0.6378], ["H", "2i", 0.4269, 0.8494, 0.1568], ["H", "2i", 0.485, 0.8874, 0.4298]], "relaxed_in": "r²SCAN+rVV10", "before_relaxation": {"source": "a measured one from the Crystallography Open Database", "space_group": "P-1", "cell": {"a": 7.907, "b": 8.164, "c": 9.316, "alpha": 67.94, "beta": 83.46, "gamma": 61.87}, "sites": [["Co", "2i", 0.115, 0.1017, 0.2858], ["C", "2i", 0.0038, 0.9044, 0.3538], ["C", "2i", 0.0501, 0.9007, 0.5007], ["C", "2i", 0.0656, 0.7243, 0.3128], ["C", "2i", 0.1374, 0.8948, 0.7326], ["C", "2i", 0.1598, 0.7702, 0.6486], ["C", "2i", 0.1996, 0.3179, 0.1509], ["C", "2i", 0.2465, 0.1829, 0.0745], ["C", "2i", 0.2468, 0.827, 0.8835], ["C", "2i", 0.3001, 0.5532, 0.6931], ["C", "2i", 0.3007, 0.2084, 0.3012], ["C", "2i", 0.3685, 0.9892, 0.1797], ["C", "2i", 0.407, 0.0053, 0.3184], ["H", "2i", 0.0178, 0.3367, 0.6447], ["H", "2i", 0.0566, 0.764, 0.2017], ["H", "2i", 0.1137, 0.4628, 0.1072], ["H", "2i", 0.1676, 0.9117, 0.9402], ["H", "2i", 0.1963, 0.2158, 0.9702], ["H", "2i", 0.198, 0.6268, 0.3528], ["H", "2i", 0.2462, 0.4877, 0.6568], ["H", "2i", 0.2782, 0.6879, 0.9448], ["H", "2i", 0.2975, 0.2636, 0.3799], ["H", "2i", 0.324, 0.4922, 0.8045], ["H", "2i", 0.3631, 0.8409, 0.8613], ["H", "2i", 0.4192, 0.5388, 0.6458], ["H", "2i", 0.4208, 0.8667, 0.1585], ["H", "2i", 0.4894, 0.8919, 0.4114]]}}, "measured": ["Measured at 150 K: a = 7.907 Å, b = 8.164 Å, c = 9.316 Å, α = 67.94°, β = 83.46° and γ = 61.87° (Binding et al., Dalton transactions, 2019; COD 7049182). The relaxed volume is 5.1% smaller. In the measured cell, the relaxed fractional coordinates put every atom but H within 0.09 Å of its measured place, and every H within 0.26 Å. A measured place of H is often rough, above all where it was found with X-rays, which hardly see H and put it too near the atom that it is bonded to."], "notes_on_the_results": {"notes": ["DFT reaches this structure both by itself and after a learned potential has taken the relaxation's first steps. No distortion of lower symmetry was looked for, except any that an order of spins or orbitals brings, so the crystal may be unstable against one.", "Some of its opposed spins lie within one molecule or ion, so they may only be paired there, with no long-range order.", "Its volume ends 5% smaller than in the measured structure from which it began. The calculation leaves out thermal and zero-point expansion.", "Through its 10 C, Co shares an edge with 1 Co.", "The strongest bonds, judged by their lengths, form separate Co₂C₂₄H₂₈ groups, and the shortest contact between those is H–H at 2.14 Å. Between atoms other than H it is C–C at 3.53 Å.", "The formation energy is relative to ferromagnetic fcc Co (lower in r²SCAN+rVV10 than its usual form), graphite and H₂ molecules.", "The band gap is indirect, from the zone-boundary point k = (0.5, 0, 0) to a point near k = (0.26, 0.04, 0.37). The least direct gap lies at a point near k = (0.28, 0.11, 0.12). Here k is in the reciprocal axes of the conventional cell."]}, "run_times": {"relaxation_and_ground_state": ["The learned potential PET-OMat, first guess at the structure, which DFT may not use (54 atoms): 44 s on 4 vCPUs (AMD EPYC).", "r²SCAN+rVV10 single point, 35 runs: from 8 s (54 atoms, 36 k-points, light settings) to 41 s (54 atoms, 80 k-points, spin-polarised, light settings) on 16 vCPUs (AMD EPYC), summing to 13 min.", "r²SCAN+rVV10 relaxation, 15 runs: from 20 s (54 atoms, 100 k-points, 2 steps) to 3.0 min (108 atoms, 24 k-points, spin-polarised, 12 steps) on 16 vCPUs (AMD EPYC), summing to 14 min.", "r²SCAN+rVV10 single point with band energies, 3 runs (54 atoms, 100 k-points, spin-polarised): from 73 s (bands at 15 k-points) to 2.1 min (bands at 108 k-points) on 16 vCPUs (AMD EPYC), summing to 4.9 min.", "Together these used 8.5 vCPU-hours."]}}